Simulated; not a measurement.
{"formula": "BaSn2F6", "space_group": "C2/c", "property": "band gap", "method": {"name": "HSE06, without phonons or spin–orbit coupling, but for the values that name the coupling", "program": "dft", "known_error": "In our tests on ten ionic halides to which it gave 4 to 6 eV, HSE06 was 1.1 to 2.6 eV narrower than the measured band gap."}, "notes": ["HSE06's band edges were sought on its k-mesh, at points where the ground state's bands lie at or near their edges, and where its own levels pointed to a narrower gap. So a place that symmetry doesn't fix is usually taken from those bands, and is only rough.", "The change that spin–orbit coupling makes to the gap is from HSE06 made self-consistent with it.", "Coordinates of k are in the reciprocal axes of the conventional cell."], "structure": {"cell": {"a": 11.934, "b": 8.185, "c": 8.412, "beta": 126.37}, "sites": [["Ba", "4e", 0, 0.1396, 0.25], ["Sn", "8f", 0.1615, 0.4064, 0.7434], ["F", "8f", 0.0866, 0.3648, 0.1184], ["F", "8f", 0.14, 0.0066, 0.6082], ["F", "8f", 0.1941, 0.3821, 0.5268]], "relaxed_in": "r²SCAN", "starting_structure": "a calculated one from the Alexandria database"}, "values": {"band_gap_eV": 4.91, "gap_type": "indirect", "valence_top_at": "Γ", "conduction_bottom_at": "near k = (0.04, 0.61, 0.26)", "least_direct_gap_eV": 5.05, "least_direct_gap_at": "near k = (0, 0.53, 0)", "band_gap_with_spin_orbit_eV": 4.89, "least_direct_gap_with_spin_orbit_eV": 5.03}, "ground_state": {"method": "r²SCAN", "program": "dft", "energy_above_hull_meV_per_atom": 0, "band_gap_eV": 4.26, "band_gap_with_spin_orbit_eV": 4.24, "magnetic_order": "none"}, "run_times": {"this_property": ["HSE06 single point with band energies, 2 runs (18 atoms, 16 k-points): 22 s (bands at 3 k-points) and 30 s (bands at 7 k-points) on 16 vCPUs (AMD EPYC).", "HSE06+SOC single point with band energies (18 atoms, 16 k-points, bands at 3 k-points): 93 s on 32 vCPUs (AMD EPYC).", "Together these used 63 vCPU-minutes."]}}